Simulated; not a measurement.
{"formula": "Ho(OH)2Cl", "space_group": "P2_1/m", "property": "refractive index and optical absorption", "method": {"name": "r²SCAN+rVV10 by independent particles, moved to HSE06's gap, without excitons, local fields, phonons or spin–orbit coupling", "program": "our DFT code"}, "notes": ["Local fields would lower the index and the absorption most for light polarised perpendicular to its layers. In our tests on four layered semiconductors, that index less the one within the layers was 0.2 to 0.6 too high, so a large birefringence may be half the real one, and a small one many times too small or of the wrong sign. The 4f electrons of Ho are held in the core, so every transition from or to them is missing, and the real crystal can absorb light below these onsets.", "The onsets share the error of HSE06's gap. In our tests on 19 crystals other than halides to which it gave over 6 eV, HSE06 missed the measured gap, mostly an edge of absorption, by 0.65 eV on average, and was usually too narrow.", "The remaining notes are on the crystal's structure and ground state.", "Ho is calculated as trivalent, with its 4f electrons held in the core, so their moment and levels are left out. Its PAW file is pslibrary's, regenerated with an added f projector that was set by agreement with VASP.", "The gap in r²SCAN+rVV10 is usually too narrow, but the 4f levels that are left out, above all Pr's and Tb's, can really lie inside a wide gap, and make the real one narrower still."], "values": {"refractive_index_at_long_wavelengths": 1.81, "electronic_permittivity": 3.27, "refractive_index_at_589_nm": 1.83, "refractive_index_at_589_nm_by_polarisation": {"nearly perpendicular to the bc plane": 1.79, "along b": 1.84, "at 6° from c": 1.85}, "birefringence_at_long_wavelengths": 0.062, "birefringence_at_589_nm": 0.064, "abbe_number": 55, "onset_of_direct_absorption_at_1_per_μm_eV": 7.04, "onset_above_band_gap_eV": 0.81, "onset_of_direct_absorption_at_10_per_μm_eV": 7.36, "direct_absorption_at_589_nm_per_μm": 0, "efficiency_of_an_ideal_solar_cell_0.5_μm_thick_by_direct_absorption_percent": 0.0}, "structure": {"cell": {"a": 6.112, "b": 3.578, "c": 6.561, "beta": 106.97}, "sites": [["Ho", "2e", 0.2132, 0.25, 0.3863], ["O", "2e", 0.0506, 0.25, 0.6614], ["O", "2e", 0.6039, 0.25, 0.4095], ["H", "2e", 0.1496, 0.25, 0.8067], ["H", "2e", 0.6236, 0.25, 0.2683], ["Cl", "2e", 0.7321, 0.25, 0.9297]], "relaxed_in": "r²SCAN+rVV10", "starting_structure": "a measured one from the Crystallography Open Database"}, "ground_state": {"method": "r²SCAN+rVV10", "program": "our DFT code", "energy_above_hull_meV_per_atom": 0, "magnetic_order_without_4f_moments": "none"}, "notes_on_the_results": {"notes": ["Every transition is moved up by 0.99 eV, which makes the least direct gap 6.23 eV, as in HSE06. That is also its band gap.", "The transition across r²SCAN+rVV10's least direct gap, at Γ, is forbidden or nearly so: its Kane energy 2|p|²/m is under 0.01 eV. The first transition at that point whose mean Kane energy is 1 eV or more lies 0.80 eV higher.", "Direct absorption that is under 1 per μm, but can still matter in a thick piece, begins at the least direct gap of 6.23 eV.", "Some polarisation reaches 1 per μm at 7.00 eV, and at 7.20 eV all of them do, a spread of 0.20 eV. The first polarisation lies nearly perpendicular to the bc plane and the last nearly perpendicular to the ab plane, 71° apart.", "Up to 13 eV, the mean ε₂, smoothed, has a peak of 5.6 at 9.5 eV."], "on_the_method": {"known_error": "We have no test with 4f electrons held in the core, and in our tests on 54 other crystals with direct gaps over 1.2 eV, it missed the refractive index measured below the gap by 3% on average."}}, "run_times": {"this_property": ["Our DFT code, HSE06 single point with band energies (12 atoms, 48 k-points, bands at 2 k-points): 36 s on 16 vCPUs (AMD EPYC).", "Our DFT code, r²SCAN+rVV10 single point with independent-particle optics, 2 runs (12 atoms, 120 k-points): 10 s (1 k-point for the optics, 32 empty bands) and 81 s (43 empty bands) on 4 vCPUs (AMD EPYC).", "Together these used 16 vCPU-minutes."]}}